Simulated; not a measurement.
{"formula": "Al(NO3)3·6H2O", "space_group": "C2/c", "property": "relaxed structure and formation energy", "method": {"name": "r²SCAN+rVV10", "program": "dft", "known_error": "On molecular and organic crystals with hydrogen in our tests, none with a Hubbard U, it put 14 formation energies 0.1 eV per atom below their measured enthalpies, and made volumes 5% too small, on average. Its competing phases and elements may have used any of our builds. Put on one zero, their energies agreed within 0.13 meV per atom in nine of ten, but about one magnetic run in fifty ended in another state."}, "notes": ["The hull is built from a list of measured and predicted phases of these elements, in the same method. Most of those were relaxed by a learned potential and then loosely by DFT, which in a few left the potential's cell as it was.", "The formation energy leaves out zero-point energy, which matters with so much hydrogen.", "The cohesive energy is relative to free atoms, and not to free molecules.", "A label such as N1 counts that element's sites, in the structure's order.", "Our list of phases has no other structure of this formula, so none was compared.", "In a crystal of molecules, the gap in r²SCAN+rVV10 was typically 35 to 45% narrower than by G₀W₀ in our tests."], "caution": "Some of these results are doubtful; see the notes after them.", "values": {"formation_energy_eV_per_atom": -1.026, "energy_above_hull_meV_per_atom": 0, "cohesive_energy_eV_per_atom": 3.89, "band_gap_eV": 4.18, "gap_is_direct": true, "least_direct_gap_eV": 4.18, "density_g_per_cm3": 1.92, "volume_Å3_per_atom": 8.95, "magnetic_order": "none", "dimensions_of_bonding": 0, "is_polar": false, "nearest_neighbours_Å": {"H–O": 0.98, "N–O": 1.24, "Al–O": 1.87}, "neighbours": {"N1 and N2": "3 O at 1.24 to 1.27 Å", "H1, H2, H3, H4 and H6": "1 O at 0.99 Å, facing 1 O at 1.63 to 1.73 Å (O–H···O 168 to 176°)", "H5": "1 O at 0.98 Å, facing 1 O at 1.76 Å (O–H···O 171°)", "Al": "6 O (2 at 1.87, 2 at 1.88 and 2 at 1.89 Å) [AlO₆ octahedron]", "O1, O2, O3, O5 and O8": "1 N at 1.24 to 1.27 Å", "O4, O6 and O7": "2 H at 0.98 to 0.99 Å (108 to 111° apart) and 1 Al at 1.87 to 1.89 Å"}, "lowest_mixture_of_other_formulas": [{"formula": "(H3O)NO3", "space_group": "Pna2_1", "share_of_atoms": 0.581, "formation_energy_eV_per_atom": -0.743, "structure_is_from": "the Materials Project"}, {"formula": "Al(NO3)3·9H2O", "space_group": "P2_1/c", "share_of_atoms": 0.323, "formation_energy_eV_per_atom": -1.042, "structure_is_from": "the Materials Project"}, {"formula": "AlO(OH)", "space_group": "Pnma", "share_of_atoms": 0.097, "formation_energy_eV_per_atom": -2.55, "structure_is_from": "the Materials Project"}], "energy_above_that_mixture_meV_per_atom": -11}, "measured": ["Measured at an unlisted temperature: a = 11.619 Å, b = 12.113 Å, c = 8.523 Å and β = 95.50° (Zhurnal Neorganicheskoi Khimii 47, 1055, 2002; COD 1531886). The relaxed volume is 7.1% smaller. In the measured cell, the relaxed fractional coordinates put the farthest atom 0.41 Å from its measured place.", "Measured on Al(NO3)3(H2O)6 (phase not stated): formation enthalpy -680.65 kcal/mol (298 K).", "Measured on Al(NO3)3(H2O)6 (phase not stated): formation enthalpy -680.89 kcal/mol, or -0.95246 eV/atom (298 K).", "Measured: volume 9.63 Å³/atom (diffraction)."], "structure": {"cell": {"a": 10.779, "b": 12.049, "c": 8.557, "beta": 93.15}, "sites": [["N", "4e", 0, 0.0433, 0.25], ["N", "8f", 0.153, 0.3939, 0.5215], ["H", "8f", 0.0305, 0.3103, 0.9196], ["H", "8f", 0.1202, 0.3675, 0.7944], ["H", "8f", 0.1057, 0.0979, 0.8938], ["H", "8f", 0.1281, 0.2162, 0.2445], ["H", "8f", 0.1903, 0.336, 0.2605], ["H", "8f", 0.2087, 0.0436, 1.0137], ["Al", "4c", 0.25, 0.25, 0], ["O", "4e", 0, 0.9376, 0.25], ["O", "8f", 0.1053, 0.2996, 0.5071], ["O", "8f", 0.0824, 0.0933, 0.329], ["O", "8f", 0.1164, 0.316, 0.884], ["O", "8f", 0.1368, 0.4519, 0.6397], ["O", "8f", 0.1664, 0.1139, 0.9824], ["O", "8f", 0.1673, 0.2761, 0.1861], ["O", "8f", 0.2177, 0.4306, 0.4149]], "relaxed_in": "r²SCAN+rVV10", "before_relaxation": {"source": "a measured one from the Crystallography Open Database", "space_group": "C2/c", "cell": {"a": 11.619, "b": 12.113, "c": 8.523, "beta": 95.5}, "sites": [["N", "4e", 0, 0.0405, 0.25], ["N", "8f", 0.1392, 0.3986, 0.5125], ["H", "8f", 0.058, 0.328, 0.939], ["H", "8f", 0.115, 0.362, 0.813], ["H", "8f", 0.121, 0.101, 0.891], ["H", "8f", 0.143, 0.211, 0.234], ["H", "8f", 0.19, 0.319, 0.256], ["H", "8f", 0.208, 0.054, 0.99], ["Al", "4c", 0.25, 0.25, 0], ["O", "4e", 0, 0.9359, 0.25], ["O", "8f", 0.0788, 0.3144, 0.4816], ["O", "8f", 0.0806, 0.0901, 0.3266], ["O", "8f", 0.1198, 0.3185, 0.8925], ["O", "8f", 0.1295, 0.4521, 0.6359], ["O", "8f", 0.175, 0.1136, 0.9712], ["O", "8f", 0.1841, 0.2651, 0.1928], ["O", "8f", 0.2108, 0.4275, 0.4193]]}}, "notes_on_the_results": {"notes": ["DFT reaches this structure both by itself and after a learned potential has taken the relaxation's first steps. No distortion of lower symmetry was looked for, except any that an order of spins or orbitals brings, so the crystal may be unstable against one.", "Its volume ends 7% smaller and its cell's a ends 7% shorter than in the measured structure from which it began. The calculation leaves out thermal and zero-point expansion.", "The strongest bonds, judged by their lengths, form separate AlO₆H₁₂ and NO₃ groups, and the shortest contact between those is H–O at 1.63 Å. Between atoms other than H it is O–O at 2.62 Å.", "The formation energy is relative to N₂ molecules, H₂ molecules, fcc Al and O₂ molecules.", "No moments survive from a start with parallel spins.", "The band gap is direct, at Γ."]}, "run_times": {"relaxation_and_ground_state": ["The learned potential PET-MAD, first guess at the structure, which DFT may not use (62 atoms): 26 s on 4 vCPUs (AMD EPYC).", "r²SCAN+rVV10 single point, 2 runs (62 atoms, 16 k-points, spin-polarised): 12 to 13 s each on 16 vCPUs (AMD EPYC).", "r²SCAN+rVV10 relaxation, 5 runs (62 atoms): from 10 s (12 k-points, 8 steps) to 20 s (16 k-points, 11 steps) on 16 vCPUs, summing to 80 s.", "r²SCAN+rVV10 single point with band energies, 2 runs (62 atoms, 24 k-points): 7 s (bands at 5 k-points) and 32 s (bands at 52 k-points) on 16 vCPUs.", "Together these used 40 vCPU-minutes."]}}